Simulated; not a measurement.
{"material": "amorphous As₂₁In₁₇Se₅₆S₆", "nominal_atomic_percent": {"As": 21.0, "In": 17.0, "S": 6.0, "Se": 56.0}, "how_its_cells_were_made": "A learned potential (a NEP) cooled 6 melts of about 100 atoms (starting temperature 1200 K) at 0.7 to 2.1 K/ps, under 0.3 GPa, and another, PET-MAD, annealed them. VASP, in r²SCAN+rVV10 without spin, then relaxed each glass's atoms and volume at 0 K. The melts were cooled under a load, which was chosen to bring six trial glasses near their measured densities. So fast a quench leaves more disorder than a real glass has, and the composition may really crystallise or unmix.", "cell": "Number 4 of 6. One cell's values scatter about the glass's.", "atoms_in_the_cell": {"As": 21, "In": 17, "S": 6, "Se": 56}, "structure": {"method": "A learned potential's quench, last relaxed in r²SCAN+rVV10 by our DFT code.", "cubic_cell_side_angstrom": 14.064, "positions_angstrom": {"As": [[9.53, 9.93, 12.9], [9.67, 0.36, 8.54], [12.58, 2.7, 12.83], [4.02, 6.3, 11.99], [5.04, 3.81, 6.88], [12.38, 7.01, 5.71], [11.63, 14.04, 11.39], [4.43, 12.47, 0.59], [6.15, 4.76, 2.48], [11.0, 5.1, 1.34], [1.01, 4.69, 11.85], [9.14, 1.35, 4.83], [0.57, 11.63, 9.2], [7.27, 8.89, 6.1], [7.25, 1.13, 1.78], [12.92, 0.41, 7.56], [7.18, 0.27, 11.13], [3.37, 2.33, 1.88], [0.69, 5.19, 1.09], [8.44, 5.39, 5.21], [13.21, 6.91, 9.45]], "In": [[9.79, 6.46, 8.45], [3.71, 10.7, 7.35], [3.79, 12.74, 10.61], [7.17, 11.24, 9.33], [1.53, 13.22, 2.64], [7.52, 12.33, 5.4], [1.52, 3.12, 6.4], [12.68, 12.14, 4.39], [2.91, 2.26, 9.38], [1.61, 8.89, 11.07], [4.81, 10.53, 3.96], [0.51, 9.26, 3.45], [2.33, 6.04, 4.34], [12.42, 11.93, 0.45], [11.43, 8.79, 1.55], [7.82, 6.92, 0.22], [12.63, 3.5, 4.44]], "S": [[1.04, 3.84, 4.02], [1.14, 11.52, 4.44], [11.15, 1.87, 7.79], [5.04, 12.38, 5.66], [13.2, 8.5, 11.03], [4.19, 3.98, 3.33]], "Se": [[7.39, 9.9, 3.91], [2.37, 13.57, 0.18], [5.46, 2.15, 0.58], [7.31, 9.3, 13.54], [12.14, 11.8, 11.94], [7.44, 4.98, 10.9], [0.6, 7.63, 5.74], [5.96, 13.69, 9.13], [8.64, 10.69, 7.17], [6.26, 6.15, 4.51], [5.13, 3.79, 9.26], [3.76, 8.86, 5.55], [5.36, 6.42, 0.95], [0.56, 3.09, 8.78], [3.72, 10.45, 1.63], [2.33, 12.91, 8.12], [2.25, 7.61, 2.33], [12.84, 6.16, 2.46], [9.24, 13.3, 3.67], [4.93, 10.05, 9.57], [8.14, 4.68, 7.49], [8.63, 12.37, 11.17], [11.46, 5.48, 10.25], [11.88, 9.65, 4.06], [3.18, 5.4, 6.74], [13.86, 9.76, 0.81], [1.41, 9.5, 8.45], [9.95, 11.05, 1.0], [1.48, 11.63, 11.46], [6.37, 12.95, 2.03], [11.77, 12.48, 6.77], [9.28, 7.61, 5.72], [6.94, 2.02, 4.03], [12.95, 13.73, 2.28], [5.4, 11.97, 12.64], [0.01, 2.82, 0.65], [13.85, 0.93, 11.79], [12.18, 4.81, 6.64], [3.42, 1.12, 11.55], [9.44, 6.73, 2.33], [8.56, 8.33, 9.92], [8.73, 1.86, 10.13], [3.41, 8.41, 12.84], [10.78, 7.89, 13.17], [6.61, 7.16, 10.51], [13.74, 1.17, 5.43], [3.4, 0.7, 3.6], [2.96, 4.48, 13.27], [11.87, 8.19, 7.83], [8.9, 5.07, 12.74], [13.93, 6.34, 13.23], [7.89, 0.69, 6.82], [2.25, 6.1, 10.28], [3.74, 1.7, 6.86], [10.74, 3.14, 2.71], [10.85, 1.04, 13.43]]}}, "density": {"method": "The volume that VASP's r²SCAN+rVV10 gave after the learned potential's quench.", "known_error": "It was about 4% under the measured density in 32 chalcogenide glasses and films.", "g_per_cm3": 4.86}, "thermal_conductivity": {"method": "Calculated by the harmonic theory of Allen and Feldman, in r²SCAN+rVV10 without spin, by our plane-wave PAW DFT code. That relaxed the cell's atoms again at its volume, to 0.003 eV/Å, and found its force constants by perturbation theory, at 300 eV and Γ. They were interpolated to 4×4×4 wavevectors. The long-ranged forces of the Born charges are left out in this cell, where the filled and empty levels at that k-point, which may be a defect's, lie within 0.5 eV, and the levels there are smeared by 0.05 eV. A mode's diffusivity sums its couplings to the others by the heat flux, and we gave that sum's delta function a Gaussian's standard deviation of 0.4 meV, which is four spacings of the lower half of the modes. The modes have Bose–Einstein statistics, and the structure is frozen at every temperature. Anharmonicity, the long free paths of sound waves, any electrons' heat and a film's interfaces are left out.", "known_error": "It usually reads low, and it failed its check on changes. For about 35 chalcogenide glasses and films at room temperature, it gave a median of about 0.75 of the measured value, and 0.6 to 1.15 for eight in ten. Most bulk selenides read about 0.7, as did Ge₂Sb₂Te₅, the best-measured film, while one laboratory's films and two Te-rich glasses mostly read high. It followed the changes among bulk Ge–Ga–Se glasses, but among like tellurides it did worse than assuming none. Other temperatures are unchecked, and many such glasses soften or crystallise below 600 K.", "at_300_k_w_per_m_k": 0.147, "along_x_y_and_z_at_300_k_w_per_m_k": [0.142, 0.139, 0.16], "by_temperature_w_per_m_k": {"100 K": 0.133, "150 K": 0.141, "200 K": 0.144, "250 K": 0.146, "300 K": 0.147, "400 K": 0.148, "500 K": 0.149, "600 K": 0.149}}, "notes_on_the_results": {"remarks": ["1 of the 6 melts showed Bragg peaks at first, and ended amorphous only when cooled again, faster."]}, "run_times": ["r²SCAN+rVV10 relaxation, perturbation theory and Allen–Feldman sums in our DFT code (100 atoms): 887 s on 16 vCPUs (AMD EPYC)."]}